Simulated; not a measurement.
{"property": "adsorption energy", "adsorbate": "O3", "adsorbate_name": "ozone", "adsorbate_formula": "O3", "surface": "bare amorphous HfO₂", "series": ["Adsorption of oxidants on bare amorphous HfO₂, changing the oxidant", "Adsorption of O3 on bare HfO₂, changing its form and face", "Adsorption of O3 on amorphous HfO₂, changing how the surface is ended"], "definition": "The energy of the slab with one adsorbate, less those of the relaxed clean slab and the free adsorbate, so that a negative one means binding. It has no zero-point, thermal or spin–orbit term.", "method": "Plane-wave PAW DFT, with a dipole correction and Gaussian smearing of 0.01 eV, extrapolated to none. r²SCAN+rVV10 relaxed the slabs at a cutoff of 570 eV with the Γ point. rev-vdW-DF2, RPBE-D3, HSE06-D3 and ωB97M-V are self-consistent single points on those structures, at 510 eV (570 for ωB97M-V). D3 is the dftd3 library's, with zero damping for RPBE and Becke–Johnson damping for HSE06. The free adsorbate is in a box, at Γ. The DFT code's cutoffs are the middle of a smooth edge, and its single points have its search for lower electronic states. The slab's runs have no spin, and that with the adsorbate was tested for a magnetic state.", "slab": "The slab was cut from a glass that the learned potential PET-MAD-S 1.6 quenched from the melt, and that r²SCAN+rVV10 relaxed to zero stress. Its lower part is held, and carries three split water molecules. That potential placed the water, and annealed the slab, and r²SCAN+rVV10 then chose among several forms. Its cell has 59 O, 28 Hf and 6 H, and one adsorbate on one side, which is 0.84 per nm².", "search": "The learned potential PET-MAD with D3 proposed poses from 80 starts and 24 further moves. DFT took a few steps in 10 trials, and went on to relax 2. The search was for the whole molecule, and didn't look for its reactions, whose products may lie much lower. Starts were put in contact, so a barrier may lie between the gas and a structure here.", "known_errors": "Against 25 measured energies of small molecules on bare MgO, TiO₂ and ZnO, r²SCAN+rVV10 passed our check. It missed them by 0.12 eV on average (20% of their mean), always binding too strongly, and changes between like cases by 0.08 eV (23%). The other methods' errors in the energies were 9% in rev-vdW-DF2, 17% in RPBE-D3, 24% in HSE06-D3 and 19% in ωB97M-V. None of those faces was a glass, so this case counts as unchecked. In 76 adsorptions of molecules on silicon and, less often, its oxide and nitride, mostly weak ones, the mean differences from our values corrected to CCSD(T) were 8% (0.05 eV) for r²SCAN+rVV10, 10% for rev-vdW-DF2, 12% for ωB97M-V, 15% for RPBE-D3 and 17% for HSE06-D3. In 70 random cases, two searches that were at least as thorough as this one differed by over 0.05 eV in five (by up to 1.2 eV, or about 50%), and in a sixth only one of them found a minimum with the molecule whole. So a lower structure is missed in a few per cent or more. In 25 cases, 1.3 to 2 times the area moved the energy by 0.02 eV on average (1%), and 0.19 at most. In 27 cases on nine crystalline faces, a slab half as thick again moved it by 0.01 eV on average (1%) and 0.08 at most, but on rutile TiO₂(110) the thickness moved it by up to 0.3 eV (12%). ", "notes": ["This is one patch of 1.2 nm² of one glass, whose sites differ from each other and from other patches'."], "adsorption_energy_eV": {"r²SCAN+rVV10": -1.51, "rev-vdW-DF2": -1.28, "RPBE-D3": -0.85, "HSE06-D3": -1.23, "ωB97M-V": -1.27}, "agreement": "The 5 functionals agree on the sign. They span 0.66 eV, or 44% of r²SCAN+rVV10's value.", "log10_of_the_desorption_rate_per_s": {"about": "Only an estimate, which takes the binding energy for the barrier. Its prefactor of 1e16 per second is assumed, and could be off by two or three powers of ten. Each 0.1 eV of error in the energy is about another, and r²SCAN+rVV10 mostly binds too strongly, so the true rate is probably higher, and may lie outside the range. A reaction may come first.", "150 °C": {"r²SCAN+rVV10": -2, "range_over_the_functionals": [-2, 6]}, "300 °C": {"r²SCAN+rVV10": 3, "range_over_the_functionals": [3, 9]}}, "in_r²SCAN+rVV10": {"geometry": {"about": "A bond here is a distance within 0.4 Å of the sum of two covalent radii, or 0.3 Å with H.", "binding": "1 of its O is bonded to 1 Hf of the surface; 1 of its O is bonded to 1 O of the surface.", "bonds_to_the_surface": {"adsorbate O (which had bonds to 1 O) to surface Hf (which had bonds to 5 O)": {"ang": [2.03], "bond_index_ICOBI": [0.77]}, "adsorbate O (which had bonds to 1 O) to surface O (which had bonds to 2 Hf)": {"ang": [1.69], "bond_index_ICOBI": [0.64]}}, "height_of_its_lowest_O_over_the_outermost_O_ang": 0.12, "its_most_changed_bonds_free_and_adsorbed_ang": {"O–O": [[1.257, 1.478], [1.257, 1.258]]}, "largest_move_in_the_slab_but_for_H_ang": {"Hf": 0.22}, "shortest_distance_to_its_periodic_images_ang": 8.78}, "parts_of_the_energy_eV": {"straining_the_slab": 1.47, "straining_the_adsorbate": 0.68, "joining_the_two_in_those_shapes": -3.66}, "rVV10's_term_within_the_whole_eV": -0.21, "bader_charges_e": {"net_on_the_adsorbate's_atoms": -0.5, "at_its_closest_bonds_before_and_after": {"surface Hf (which had bonds to 5 O)": [2.67, 2.71], "adsorbate O (which had bonds to 1 O)": [-0.12, -0.64], "surface O (which had bonds to 2 Hf)": [-1.26, -0.9]}}, "dipole_of_the_free_adsorbate_debye": 0.65, "shift_of_the_vacuum_level_on_adsorption_eV": 0.06, "vibrations": {"about": "Harmonic and unscaled. The slab is fixed but for atoms bonded to the adsorbate (unless 6.5 or more times as heavy as their partner), so some modes are partly the slab's. The zero-point change is with all of it fixed. The adsorbed list has only modes with over 12% of their kinetic energy on the adsorbate. Modes against the surface are rough, and those under 100 cm⁻¹ aren't listed.", "free_per_cm": [1244, 1152, 749], "adsorbed_per_cm": [1125, 709, 619, 588, 457, 392, 367, 267, 193, 176, 128], "change_of_zero_point_energy_on_adsorption_eV": 0.06}, "other_relaxed_structures": [{"binding": "2 of its O are each bonded to 1 Hf of the surface.", "closest_bonds": ["adsorbate O (which had bonds to 1 O) to surface Hf (which had bonds to 5 O), 2.31 Å", "adsorbate O (which had bonds to 1 O) to surface Hf (which had bonds to 5 O), 2.47 Å"], "energy_from_the_same_zero_eV": -1.31}], "structure": {"about": "In Å, from the slab's nearest atom, with z along the outward normal.", "cell_ang": [[11.045, 0.0, 0.0], [-0.301, 10.819, 0.0], [0.0, 0.0, 28.0]], "adsorbate": ["O 0.13 -1.04 1.32", "O -0.73 -1.95 1.31", "O -0.26 -3.14 0.57"], "nearest_atoms_of_the_slab": ["O 0.00 0.00 0.00", "Hf -1.12 -3.66 -1.20", "O -2.20 -1.85 -0.87", "O 0.21 -5.23 -1.29", "O -0.14 -2.36 -2.44", "Hf 1.53 1.48 -0.43", "O -2.27 -5.51 -0.84", "Hf -0.92 -0.40 -1.91", "O 3.18 0.53 0.02", "O 3.07 -4.76 -0.33"]}}, "orbital_levels_from_the_vacuum_eV": {"about": "A thin slab's edges differ from a thick crystal's, and may be those of either face. An empty level within 1.2 eV of the vacuum is left out.", "r²SCAN+rVV10": {"clean_slab_over_the_whole_zone": {"highest_filled": -7.07, "lowest_empty": -2.8}, "free_adsorbate": {"highest_filled": -8.2, "lowest_empty": -6.0}, "with_the_adsorbate_on_the_mesh": {"highest_filled": -7.12, "lowest_empty": -4.38, "shares_of_those_on_the_adsorbate": [0.04, 0.58]}}, "HSE06": {"clean_slab_over_the_whole_zone": {"highest_filled": -7.76, "lowest_empty": -2.43}, "free_adsorbate": {"highest_filled": -9.38, "lowest_empty": -5.45}, "with_the_adsorbate_on_the_mesh": {"highest_filled": -7.86, "lowest_empty": -3.82, "shares_of_those_on_the_adsorbate": [0.02, 0.56]}}}, "runs_below": "They are those on the slab with its adsorbate, and any that ran out of memory. The references' had like inputs, and are left out with their warnings. The first steps were stopped after six on purpose, which the DFT code can call a failure.", "run_times": ["search for poses with the learned potential PET-MAD-S 1.6.0 and D3 (96 atoms): 757 s on 16 vCPUs (AMD EPYC).", "r²SCAN+rVV10 first steps from several poses in the DFT code, 3 runs (96 atoms): 443 to 843 s each on 8 vCPUs (Intel Xeon).", "r²SCAN+rVV10 relaxation, 2 runs (96 atoms): 85 to 108 s each on 8 vCPUs (AMD EPYC).", "r²SCAN+rVV10 forces at displaced structures, for vibrations, in the DFT code (96 atoms): 1,387 s on 8 vCPUs (Intel Xeon).", "r²SCAN+rVV10 single point, 2 runs (96 atoms): 628 to 685 s each on 8 vCPUs (AMD EPYC, Intel Xeon).", "rev-vdW-DF2 and RPBE single points (96 atoms): 50 s on 8 vCPUs (AMD EPYC).", "HSE06 single point (96 atoms): 683 s on 8 vCPUs (Intel Xeon).", "ωB97M-V single point (96 atoms): 2,551 s on 8 vCPUs (AMD EPYC)."]}